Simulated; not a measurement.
{"formula": "C16H18N2O3", "space_group": "P2_1", "property": "spin–orbit splittings at the band edges", "method": {"name": "r²SCAN with spin–orbit coupling", "program": "dft", "known_error": "In our tests on 11 semiconductors with no atom heavier than tellurium, r²SCAN's split-off energies were typically 5% under the measured ones (in Carrier and Wei, arXiv:cond-mat/0403409), while its gaps are usually too narrow, and its spin splittings have had only one test against measurement (Sakano et al., arXiv:1205.3005)."}, "notes": ["The bands, and so the gap, were made self-consistent with spin–orbit coupling, with no atom moved.", "Coordinates of k are in the reciprocal axes of the conventional cell.", "The remaining notes are on the crystal's structure and ground state.", "In a crystal of molecules, the gap in r²SCAN+rVV10 was typically 35 to 45% narrower than by G₀W₀ in our tests."], "structure": {"cell": {"a": 6.704, "b": 8.709, "c": 11.521, "beta": 94.07}, "sites": [["C", "2a", 0.031, 0, 0.0409], ["C", "2a", 0.026, 0.2386, 0.7821], ["C", "2a", 0.0291, 0.7649, 0.6038], ["C", "2a", 0.0399, 0.6376, 0.1348], ["C", "2a", 0.1002, 0.7805, 0.3124], ["C", "2a", 0.1765, 0.2258, 0.3534], ["C", "2a", 0.19, 0.724, 0.6967], ["C", "2a", 0.2336, 0.8246, 0.7892], ["C", "2a", 0.2321, 0.5765, 0.1491], ["C", "2a", 0.2908, 0.5841, 0.6945], ["C", "2a", 0.2946, 0.7213, 0.3269], ["C", "2a", 0.3592, 0.6188, 0.2447], ["C", "2a", 0.3739, 0.7857, 0.8788], ["C", "2a", 0.4331, 0.1988, 0.5165], ["C", "2a", 0.4322, 0.5453, 0.7842], ["C", "2a", 0.4736, 0.6458, 0.8768], ["H", "2a", 0.0074, 0.3894, 0.9996], ["H", "2a", 0.0504, 0.6966, 0.5254], ["H", "2a", 0.0484, 0.8593, 0.3768], ["H", "2a", 0.0964, 0.5445, 0.9154], ["H", "2a", 0.1575, 0.9853, 0.1044], ["H", "2a", 0.1763, 0.2848, 0.7938], ["H", "2a", 0.1557, 0.9651, 0.571], ["H", "2a", 0.1566, 0.9338, 0.7897], ["H", "2a", 0.1889, 0.2796, 0.2685], ["H", "2a", 0.1903, 0.1018, 0.343], ["H", "2a", 0.2589, 0.5062, 0.6218], ["H", "2a", 0.2862, 0.4977, 0.086], ["H", "2a", 0.3822, 0.3926, 0.421], ["H", "2a", 0.3885, 0.884, 0.45], ["H", "2a", 0.4045, 0.8643, 0.9511], ["H", "2a", 0.4171, 0.117, 0.0528], ["H", "2a", 0.5104, 0.4363, 0.7817], ["H", "2a", 0.5093, 0.5725, 0.254], ["O", "2a", 0.0215, 0.9242, 0.5771], ["O", "2a", 0.0936, 0.1063, 0.9568], ["O", "2a", 0.3912, 0.0617, 0.5369], ["N", "2a", 0.3389, 0.282, 0.4306], ["N", "2a", 0.4185, 0.7763, 0.4212]], "relaxed_in": "r²SCAN+rVV10", "starting_structure": "a measured one from the Crystallography Open Database"}, "values": {"r²SCAN_gap_without_the_coupling_eV": 3.47, "r²SCAN_gap_with_the_coupling_eV": 3.47, "valence_top_at": "zone-boundary point k = (0, 0, 0.5)", "conduction_bottom_at": "zone-boundary point k = (0, 0, 0.5)", "valence_spin_splitting_meV": 0, "valence_spin_splitting_coefficient_α_eV_Å": "under 0.05", "conduction_spin_splitting_meV": 0, "conduction_spin_splitting_coefficient_α_eV_Å": "under 0.05"}, "ground_state": {"method": "r²SCAN+rVV10", "program": "dft", "energy_above_hull_meV_per_atom": 166, "magnetic_order": "none"}, "notes_on_the_results": {"notes": ["Without the coupling, neither edge is a threefold level that lies clear of the other bands, so no split-off energy is given.", "Spins at the valence edge: the band's two branches lie within 1 meV of each other. Near the zone-boundary point k = (0, 0, 0.5) they have no splitting that is linear in k, or one with a coefficient under 0.05 eV Å.", "Spins at the conduction edge: the band's two branches lie within 1 meV of each other. Near the zone-boundary point k = (0, 0, 0.5) they have no splitting that is linear in k, or one with a coefficient under 0.05 eV Å.", "The remaining notes are on the crystal's structure and ground state.", "Its volume ends 7% smaller than in the measured structure from which it began. The calculation leaves out thermal and zero-point expansion."]}, "run_times": {"this_property": ["r²SCAN single point, 2 runs (78 atoms): 24 s (18 k-points) and 44 s (72 k-points) on 16 vCPUs (Intel Xeon).", "r²SCAN single point with band energies, 2 runs (78 atoms, 18 k-points): 25 s (bands at 32 k-points) and 41 s (bands at 69 k-points) on 16 vCPUs (AMD EPYC).", "r²SCAN+SOC single point with band energies (78 atoms, 18 k-points, with a search for the band edges over many further k-points): 5.0 min on 16 vCPUs (Intel Xeon).", "Together these used 1.9 vCPU-hours."]}}